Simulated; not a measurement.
{"formula": "SrMn2As2", "space_group": "P-3m1", "property": "formation and cohesive energy", "units": {"formation energy": "eV per atom", "cohesive energy": "eV per atom"}, "notes": ["These energies are for 0 K, without zero-point motion, and without spin–orbit coupling unless their method names it.", "The starting structure is a calculated one from the Materials Project, with 5 atoms in the primitive cell.", "Each ground state has the lowest of a few collinear magnetic orders, which needn't be the real crystal's.", "A method without structure_from relaxed the crystal itself. Its time sums all of its runs on this crystal, with any search of magnetic orders. A method with structure_from starts from that ground state, whose runs its time leaves out, and so does one with relaxed_again_from, which then relaxes the crystal by its own method. Runs on elements and free atoms, which many crystals share, are mostly left out too. Machines differ, so like runs' times can differ severalfold. K-points are counted before symmetry."], "calculated": {"the local density approximation": [{"method": "LDA", "program": "our DFT code", "notes": ["Its PAW files were made for PBE, and in tests two programs' LDA formation energies typically differed by 0.01 eV per atom, and by 0.02 in oxides."], "values": {"formation energy": -0.399}, "magnetic_order": "antiferromagnetic", "vCPU_hours": 0.58, "longest_run": "Our DFT code, LDA single point with band energies (5 atoms, 1,029 k-points, bands at 320 k-points, spin-polarised): 23 s on 16 vCPUs (Intel Xeon)"}], "GGAs": [{"method": "AM05", "program": "VASP 6.6.1", "values": {"formation energy": -0.476}, "magnetic_order": "antiferromagnetic", "notes_on_the_results": {"notes": ["Its formation energy is from fcc Sr (space group Fm-3m), fcc Mn (space group Fm-3m, not its usual form) and grey As (space group R-3m)."]}}, {"method": "BLYP", "program": "our DFT code", "values": {"formation energy": -0.617}, "magnetic_order": "antiferromagnetic", "vCPU_hours": 0.63, "longest_run": "Our DFT code, BLYP single point with band energies (5 atoms, 1,176 k-points, bands at 238 k-points, spin-polarised): 22 s on 16 vCPUs (Intel Xeon)"}, {"method": "PBE", "program": "our DFT code", "values": {"formation energy": -0.562}, "magnetic_order": "antiferromagnetic", "vCPU_hours": 1.1, "longest_run": "Our DFT code, PBE relaxation (10 atoms, 200 k-points, spin-polarised, 6 steps): 33 s on 16 vCPUs (AMD EPYC)"}, {"method": "PBEsol", "program": "our DFT code", "values": {"formation energy": -0.476}, "magnetic_order": "antiferromagnetic", "vCPU_hours": 0.61, "longest_run": "Our DFT code, PBEsol single point (10 atoms, 676 k-points, spin-polarised): 17 s on 16 vCPUs (Intel Xeon)"}, {"method": "revPBE", "program": "our DFT code", "values": {"formation energy": -0.592}, "magnetic_order": "antiferromagnetic", "vCPU_hours": 0.93, "longest_run": "Our DFT code, revPBE single point (20 atoms, 144 k-points, spin-polarised, light settings): 34 s on 16 vCPUs (Intel Xeon)", "notes_on_the_results": {"notes": ["Its formation energy is from fcc Sr (space group Fm-3m, ferromagnetic in revPBE, unlike the real metal), α-Mn (space group I-43m, taken as ferrimagnetic, unlike the real metal) and grey As (space group R-3m)."]}}, {"method": "RPBE", "program": "our DFT code", "values": {"formation energy": -0.605}, "magnetic_order": "antiferromagnetic", "vCPU_hours": 0.37, "longest_run": "Our DFT code, RPBE relaxation (5 atoms, 405 k-points, spin-polarised, 12 steps): 20 s on 4 vCPUs (AMD EPYC)", "notes_on_the_results": {"notes": ["Its formation energy is from fcc Sr (space group Fm-3m, ferromagnetic in RPBE, unlike the real metal), α-Mn (space group I-43m, taken as ferrimagnetic, unlike the real metal) and grey As (space group R-3m)."]}}], "GGAs with dispersion forces": [{"method": "BEEF-vdW", "program": "VASP 6.6.1", "values": {"formation energy": -0.664}, "magnetic_order": "antiferromagnetic"}, {"method": "optB86b-vdW", "program": "VASP 6.6.1", "values": {"formation energy": -0.579}, "magnetic_order": "antiferromagnetic"}, {"method": "optB88-vdW", "program": "VASP 6.6.1", "values": {"formation energy": -0.623}, "magnetic_order": "antiferromagnetic"}, {"method": "PBE+D3", "program": "our DFT code", "values": {"formation energy": -0.553}, "magnetic_order": "antiferromagnetic", "vCPU_hours": 0.54, "longest_run": "Our DFT code, PBE+D3 single point with band energies (5 atoms, 972 k-points, bands at 238 k-points, spin-polarised): 27 s on 4 vCPUs (AMD EPYC)"}, {"method": "rev-vdW-DF2", "program": "VASP 6.6.1", "values": {"formation energy": -0.572}, "magnetic_order": "antiferromagnetic"}, {"method": "revPBE+D3", "program": "our DFT code", "values": {"formation energy": -0.555}, "magnetic_order": "antiferromagnetic", "vCPU_hours": 0.8, "longest_run": "Our DFT code, revPBE+D3 single point with band energies (5 atoms, 972 k-points, bands at 765 k-points, spin-polarised): 32 s on 16 vCPUs (AMD EPYC)"}, {"method": "rVV10", "program": "VASP 6.6.1", "values": {"formation energy": -0.511}, "magnetic_order": "antiferromagnetic"}, {"method": "vdW-DF-cx", "program": "VASP 6.6.1", "values": {"formation energy": -0.558}, "magnetic_order": "antiferromagnetic", "notes_on_the_results": {"notes": ["Its formation energy is from fcc Sr (space group Fm-3m), antiferromagnetic fcc Mn (space group Fm-3m, not its usual form) and grey As (space group R-3m)."]}}, {"method": "vdW-DF2", "program": "VASP 6.6.1", "values": {"formation energy": -0.624}, "magnetic_order": "antiferromagnetic"}, {"method": "vdW-DF3-opt2", "program": "VASP 6.6.1", "values": {"formation energy": -0.563}, "magnetic_order": "antiferromagnetic", "notes_on_the_results": {"notes": ["Its formation energy is from fcc Sr (space group Fm-3m), antiferromagnetic fcc Mn (space group Fm-3m, not its usual form) and grey As (space group R-3m)."]}}], "meta-GGAs": [{"method": "LAK", "program": "VASP 6.6.1", "values": {"formation energy": -0.877}, "magnetic_order": "antiferromagnetic", "notes_on_the_results": {"notes": ["Its formation energy is from fcc Sr (space group Fm-3m), antiferromagnetic δ-Mn (space group Im-3m, not its usual form) and grey As (space group R-3m)."]}}, {"method": "MS2", "program": "VASP 6.6.1", "values": {"formation energy": -0.697}, "magnetic_order": "antiferromagnetic", "notes_on_the_results": {"notes": ["Its formation energy is from fcc Sr (space group Fm-3m), antiferromagnetic distorted δ-Mn (space group I4/mmm, not its usual form) and grey As (space group R-3m)."]}}, {"method": "revTPSS", "program": "VASP 6.6.1", "notes": ["In our tests this functional took one or more elements, which it isn't run on, to energies that seem too low by over 0.1 eV per atom. A compound could do the same."], "values": {"formation energy": -0.596}, "magnetic_order": "antiferromagnetic"}, {"method": "r²SCAN", "program": "our DFT code", "values": {"formation energy": -0.929, "cohesive energy": 3.73}, "magnetic_order": "antiferromagnetic", "vCPU_hours": 0.49, "longest_run": "Our DFT code, r²SCAN single point with band energies (5 atoms, 375 k-points, bands at 139 k-points, spin-polarised): 22 s on 4 vCPUs (AMD EPYC)", "notes_on_the_results": {"notes": ["Its formation energy is from fcc Sr (space group Fm-3m, ferromagnetic in r²SCAN, unlike the real metal; the moments lower it by about 8 meV per atom), antiferromagnetic δ-Mn (space group Im-3m, lower in r²SCAN than its usual form) and black As (space group Cmce, not its usual form)."]}}, {"method": "r²SCAN", "program": "VASP 6.6.1", "values": {"formation energy": -0.933, "cohesive energy": 3.73}, "magnetic_order": "antiferromagnetic", "notes_on_the_results": {"notes": ["Its formation energy is from fcc Sr (space group Fm-3m, ferromagnetic in r²SCAN, unlike the real metal; the moments lower it by about 8 meV per atom), antiferromagnetic δ-Mn (space group Im-3m, lower in r²SCAN than its usual form) and black As (space group Cmce, not its usual form)."]}}, {"method": "r²SCAN+D4", "program": "our DFT code", "values": {"formation energy": -0.937}, "magnetic_order": "antiferromagnetic", "vCPU_hours": 0.5, "longest_run": "Our DFT code, r²SCAN+D4 single point with band energies (5 atoms, 375 k-points, bands at 139 k-points, spin-polarised): 21 s on 4 vCPUs (AMD EPYC)", "notes_on_the_results": {"notes": ["Its formation energy is from fcc Sr (space group Fm-3m, ferromagnetic in r²SCAN+D4, unlike the real metal; the moments lower it by about 8 meV per atom), antiferromagnetic δ-Mn (space group Im-3m, not its usual form) and grey As (space group R-3m)."]}}, {"method": "r²SCAN+rVV10", "program": "our DFT code", "values": {"formation energy": -0.922, "cohesive energy": 3.92}, "magnetic_order": "antiferromagnetic", "vCPU_hours": 0.6, "longest_run": "Our DFT code, r²SCAN+rVV10 single point (20 atoms, 80 k-points, spin-polarised, light settings): 16 s on 16 vCPUs (Intel Xeon)", "notes_on_the_results": {"notes": ["Its formation energy is from fcc Sr (space group Fm-3m, ferromagnetic in r²SCAN+rVV10, unlike the real metal; the moments lower it by about 8 meV per atom), antiferromagnetic δ-Mn (space group Im-3m, lower in r²SCAN+rVV10 than its usual form) and grey As (space group R-3m)."]}}, {"method": "SCAN", "program": "VASP 6.6.1", "values": {"formation energy": -0.848}, "magnetic_order": "antiferromagnetic", "notes_on_the_results": {"notes": ["Its formation energy is from fcc Sr (space group Fm-3m, ferromagnetic in SCAN, unlike the real metal), antiferromagnetic δ-Mn (space group Im-3m, not its usual form) and grey As (space group R-3m)."]}}], "hybrid functionals": [{"method": "B3LYP", "program": "our DFT code", "values": {"formation energy": -0.992}, "magnetic_order": "antiferromagnetic", "vCPU_hours": 1.9, "longest_run": "Our DFT code, B3LYP relaxation (5 atoms, 75 k-points, spin-polarised, 5 steps): 1.7 min on 16 vCPUs (Intel Xeon)", "notes_on_the_results": {"notes": ["Its formation energy is from fcc Sr (space group Fm-3m), antiferromagnetic δ-Mn (space group Im-3m, not its usual form) and grey As (space group R-3m)."]}}, {"method": "HSE06", "program": "our DFT code", "values": {"formation energy": -0.952}, "magnetic_order": "antiferromagnetic", "vCPU_hours": 1.7, "longest_run": "Our DFT code, HSE06 relaxation (5 atoms, 75 k-points, spin-polarised, 5 steps): 50 s on 16 vCPUs (AMD EPYC)", "notes_on_the_results": {"notes": ["Its formation energy is from fcc Sr (space group Fm-3m, ferromagnetic in the lowest state that our search found in HSE06, unlike the real metal; the moments lower it by about 5 meV per atom), antiferromagnetic δ-Mn (space group Im-3m, not its usual form) and grey As (space group R-3m)."]}}, {"method": "HSEsol", "program": "our DFT code", "values": {"formation energy": -0.963}, "magnetic_order": "antiferromagnetic", "vCPU_hours": 2.3, "longest_run": "Our DFT code, HSEsol relaxation (5 atoms, 75 k-points, spin-polarised, 5 steps): 1.9 min on 16 vCPUs (AMD EPYC)", "notes_on_the_results": {"notes": ["Its formation energy is from fcc Sr (space group Fm-3m, ferromagnetic in the lowest state that our search found in HSEsol, unlike the real metal), antiferromagnetic δ-Mn (space group Im-3m, not its usual form) and black As (space group Cmce; HSEsol puts this form 19 meV per atom lower than grey As)."]}}, {"method": "PBE0", "program": "our DFT code", "values": {"formation energy": -0.972}, "magnetic_order": "antiferromagnetic", "vCPU_hours": 1.8, "longest_run": "Our DFT code, PBE0 relaxation (5 atoms, 75 k-points, spin-polarised, 5 steps): 59 s on 16 vCPUs (Intel Xeon)", "notes_on_the_results": {"notes": ["Its formation energy is from fcc Sr (space group Fm-3m), antiferromagnetic δ-Mn (space group Im-3m, not its usual form) and grey As (space group R-3m)."]}}, {"method": "r²SCAN0", "program": "our DFT code", "values": {"formation energy": -1.09}, "magnetic_order": "antiferromagnetic", "vCPU_hours": 1.5, "longest_run": "Our DFT code, r²SCAN0 relaxation (5 atoms, 75 k-points, spin-polarised, 5 steps): 38 s on 16 vCPUs (AMD EPYC)", "notes_on_the_results": {"notes": ["Its formation energy is from fcc Sr (space group Fm-3m, ferromagnetic in the lowest state that our search found in r²SCAN0, unlike the real metal), antiferromagnetic δ-Mn (space group Im-3m, not its usual form) and grey As (space group R-3m)."]}}, {"method": "r²SCANh", "program": "our DFT code", "values": {"formation energy": -1.008}, "magnetic_order": "antiferromagnetic", "vCPU_hours": 1.4, "longest_run": "Our DFT code, r²SCANh single point (5 atoms, 75 k-points, spin-polarised): 30 s on 16 vCPUs (Intel Xeon)", "notes_on_the_results": {"notes": ["Its formation energy is from fcc Sr (space group Fm-3m, ferromagnetic in the lowest state that our search found in r²SCANh, unlike the real metal; the moments lower it by about 15 meV per atom), antiferromagnetic δ-Mn (space group Im-3m, not its usual form) and grey As (space group R-3m)."]}}]}, "without_a_value": [{"methods": ["PBE+U in our DFT code"], "why": "It ran, and gave no value of this that we count."}, {"methods": ["OFR2 in VASP"], "why": "It gave no result. The electrons did not reach self-consistency."}], "notes_on_the_results": {"notes_on_several_methods": [{"methods": ["BLYP", "PBE", "PBEsol", "BEEF-vdW"], "note": "Its formation energy is from fcc Sr (space group Fm-3m), α-Mn (space group I-43m, taken as ferrimagnetic, unlike the real metal) and grey As (space group R-3m)."}, {"methods": ["optB86b-vdW", "optB88-vdW", "PBE+D3", "rev-vdW-DF2", "revPBE+D3", "rVV10", "vdW-DF2", "revTPSS"], "note": "Its formation energy is from fcc Sr (space group Fm-3m), antiferromagnetic γ-Mn (space group I4/mmm, not its usual form) and grey As (space group R-3m)."}]}}